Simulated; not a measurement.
{"formula": "BaSr2(BO3)2", "space_group": "C2/m", "property": "band gap", "method": {"name": "HSE06, without phonons or spin–orbit coupling, but for the values that name the coupling", "program": "dft", "known_error": "In our tests on crystals other than halides to which it gave 4 to 6 eV, HSE06 missed 14 measured band gaps by 0.4 eV on average, nearly always too narrow, and 28 edges of absorption by as much, either way."}, "structure": {"cell": {"a": 9.291, "b": 5.22, "c": 7.218, "beta": 114.16}, "sites": [["Ba", "2a", 0, 0, 0], ["Sr", "4i", 0.1903, 0, 0.6456], ["B", "4i", 0.4722, 0, 0.2818], ["O", "4i", 0.3122, 0, 0.1721], ["O", "8j", 0.057, 0.2728, 0.3331]], "relaxed_in": "r²SCAN", "starting_structure": "a calculated one from the Alexandria database"}, "values": {"band_gap_eV": 4.68, "gap_type": "direct", "valence_top_at": "Γ", "conduction_bottom_at": "Γ", "least_direct_gap_eV": 4.68, "band_gap_with_spin_orbit_eV": 4.69}, "ground_state": {"method": "r²SCAN", "program": "dft", "energy_above_hull_meV_per_atom": 84, "band_gap_eV": 3.59, "magnetic_order": "none"}, "notes_on_the_results": {"notes": ["The gap with spin–orbit coupling is HSE06's, plus the 0.01 eV that the coupling adds to the gap in r²SCAN on this structure."]}, "run_times": {"this_property": ["HSE06 single point with band energies (11 atoms, 30 k-points, bands at 4 k-points): 7 s on 16 vCPUs (AMD EPYC).", "r²SCAN+SOC single point with band energies (11 atoms, 60 k-points, with a search for the band edges over many further k-points): 15 s on 16 vCPUs (AMD EPYC).", "Together these used 5.9 vCPU-minutes.", "Of these, the runs added for a study of the band edges with spin–orbit coupling (methods run: r²SCAN+SOC) used 4.0 vCPU-minutes.", "A calculation may also rest on runs that weren't added for it."]}}